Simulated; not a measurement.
{"formula": "Sc4HfPd5", "space_group": "P4/mmm", "property": "optical response and colour of a metal", "method": {"name": "r²SCAN", "program": "dft", "known_error": "In our tests on 21 metals, its reflectance near 633 nm missed the measured one by 4 percentage points in the median, but by 19 to 28 in copper, TiN and AuAl₂, and in an earlier test by 38 in VN."}, "notes": ["The spectrum is that of independent particles, without local fields or spin–orbit coupling. The free electrons' damping isn't calculated, but taken as 0.1 eV. The transitions between bands are smeared by 0.1 eV, and their lifetimes, which would smooth peaks and dips, are left out.", "A reflectance is a flat surface's at normal incidence, and the colour is that of its mirror reflection in daylight. They and ε are means over polarisations. The film is free-standing and has that mean ε, and the sunlight is AM1.5G. The sphere is far smaller than the wavelength, and a value for a range is a mean over photon energy. The dip is the lowest clear local minimum from 390 to 750 nm, and its place is only rough.", "The lowest plasmon is taken as the first energy at which ε₁ rises through zero with an ε₂ under 2, or under 5 if that zero is sharp. The strongest peak of energy loss can lie far higher. Over 8 eV ε₁ often grazes zero, so the plasmon can be many eV wide, and another zero could have counted. Its energy hasn't been tested against measurement."], "values": {"unscreened_plasma_energy_of_free_electrons_eV": 5.84, "least_unscreened_plasma_energy_over_polarisations_eV": 5.24, "polarisation_of_plasmon_and_onset": "across c", "lowest_plasmon_eV": 11.14, "interband_onset_eV": null, "reflectance_percent": {"450 nm": 20, "550 nm": 41, "633 nm": 59, "650 nm": 62}, "permittivity_at_633_nm": {"ε1": -5.3, "ε2": 5.9}, "dip_in_reflectance": {"wavelength_nm": 440, "reflectance_percent": 20}, "interband_ε2": {"0.5 eV": 23, "0.75 eV": 12, "1 eV": 15, "1.25 eV": 9.9, "1.5 eV": 7.2, "2 eV": 5.2, "3 eV": 4.2, "5 eV": 14}, "plasmonic_quality_−ε1/ε2_at_633_nm": 0.9, "colour_CIELAB": {"L*": 71, "a*": 8, "b*": 30, "C*": 31}, "sunlight_absorbed_by_an_opaque_piece_percent": 38, "daylight_through_a_10_nm_film_percent": 59, "width_of_hyperbolic_range_eV": 0.0, "absorption_of_a_small_sphere_in_water_um2_per_um3": {"400 to 700 nm": 31, "700 to 1350 nm": 6.5}, "mean_interband_ε2_from_800_to_2500_nm": 12}, "structure": {"cell": {"a": 3.304, "c": 16.496}, "sites": [["Sc", "2g", 0, 0, 0.2021], ["Sc", "2g", 0, 0, 0.4005], ["Hf", "1a", 0, 0, 0], ["Pd", "1d", 0.5, 0.5, 0.5], ["Pd", "2h", 0.5, 0.5, 0.0956], ["Pd", "2h", 0.5, 0.5, 0.3006]], "relaxed_in": "r²SCAN", "starting_structure": "a calculated one from the Alexandria database"}, "ground_state": {"method": "r²SCAN", "program": "dft", "energy_above_hull_meV_per_atom": 19, "magnetic_order": "none"}, "notes_on_the_results": {"notes": ["The free electrons' plasma energy is 5.84 eV (6.1 across c and 5.2 along c). The plasmon is given for light polarised across c, where the crystal conducts best. That polarisation's ε₁ first rises through zero at 2.47 eV, but with an ε₂ of 4.4 that is too damped to count as a plasmon. With such a loss a zero counts only if its width is under a fifth of its energy, and this one's width is 0.97 eV. The lowest zero that is sharp, or has little loss, is the plasmon at 11.14 eV.", "Up to 8 eV, the mean ε₂ of the transitions between bands has a local peak of 18 at 4.7 eV. For light polarised across c, the ε₂ of the transitions between bands is already over 1 at 0.3 eV, the lowest energy that is looked at, so no onset is given. A clear window, in which it stays under 1 just above the plasmon, is looked for only where the plasmon lies under 5 eV.", "Between 0.5 and 5 eV, a small sphere of it in water absorbs with its most prominent peak at 2.16 eV, where its cross-section for each volume is 44 μm² per μm³ and ε is −2.8 + 5.1i. The sphere's plasmon needs ε₁ near −3.5 and a small ε₂."]}, "run_times": {"this_property": ["r²SCAN single point with independent-particle optics (10 atoms, 324 k-points, 162-point k-mesh for the optics, 188 bands, k·p interpolation between the k-points): 2.1 min on 4 vCPUs (AMD EPYC)."]}}